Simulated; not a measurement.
{"formula": "ScCo2Ge2", "space_group": "I4/mmm", "property": "magnetic ground state among collinear orders", "method": {"name": "r²SCAN", "program": "dft", "known_error": "On metals of V to Ni other than oxides and halides in our tests, it told rightly whether a magnet has a net moment or is an antiferromagnet in 82 of 96, made strong magnets' net moments 14% too large on average, and gave moments to 13 of 22 that have no magnetic order. Its competing phases and elements may have used any of our builds. Put on one zero, their energies agreed within 0.13 meV per atom in nine of ten, but about one magnetic run in fifty ended in another state."}, "notes": ["The moments are spins alone, and a site's is that within a sphere whose radius is about 0.4 of its atom's shortest bond.", "r²SCAN puts the magnetic metals Cr, Fe and Co too low in energy beside many of their compounds, so one that has been made can seem unstable, most of all where that element is among its competing phases.", "Plain r²SCAN's moments in the antiferromagnetic metals that we tested were about right where the measured ones are large, but 1 to 2 μB too high where those are about 2 μB or less. Plain r²SCAN also gives moments, small or large, to many metals that have no magnetic order."], "caution": "Some of these results are doubtful; see the notes after them.", "structure": {"cell": {"a": 3.824, "c": 9.966}, "sites": [["Sc", "2a", 0, 0, 0], ["Co", "4d", 0, 0.5, 0.25], ["Ge", "4e", 0, 0, 0.3766]], "relaxed_in": "r²SCAN", "starting_structure": "a calculated one from the Open Quantum Materials Database"}, "values": {"magnetic_order": "antiferromagnetic", "kind_of_order_is_decided_in_this_method": false, "net_moment_μB_per_formula_unit": 0.0, "site_moments_μB": {"Co": [0.54, -0.54]}, "list_of_orders": [{"order": "the ground state's order (spins opposed in all of the Co–Co pairs at 2.70 Å)", "energy_meV_per_magnetic_atom": -0.6}, {"order": "no moments", "energy_meV_per_magnetic_atom": 0}]}, "ground_state": {"method": "r²SCAN", "program": "dft", "energy_above_hull_meV_per_atom": 16}, "notes_on_the_results": {"notes": ["By their coarse meshes of k-points, the list's energies can be several meV off.", "The magnetic order is undecided, since the lowest states are too close to rank with confidence. The values are for one of them. Spins are opposed in all of the Co–Co pairs at 2.70 Å and in none at 3.82 Å. The spins form alternating (100) layers, 1.9 Å apart. DFT often gives a metal weak moments that the real one lacks, so this one's may not be real.", "This is the lowest state found from ten collinear starts. The list's distances and energies, per Co, are from rougher runs with fewer k-points, on the structure relaxed from parallel spins. With the two compared states relaxed and with the full k-points, this state lies 1.9 meV per Co below the state without moments."]}}